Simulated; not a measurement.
{"formula": "CaPdAl", "space_group": "Pnma", "property": "relaxed structure and formation energy", "method": {"name": "r²SCAN", "program": "dft", "known_error": "On alloys and other crystals with few anions or none in our tests, it missed measured formation enthalpies by 0.05 eV per atom and volumes by 1.5% on average. Its competing phases and elements may have used any of our builds. Put on one zero, their energies agreed within 0.13 meV per atom in nine of ten, but about one magnetic run in fifty ended in another state."}, "notes": ["A learned potential took the relaxation's first steps, and DFT finished it. No distortion of lower symmetry was looked for, except any that an order of spins or orbitals brings, so the crystal may be unstable against one.", "The hull is built from a list of measured and predicted phases of these elements, in the same method. Most of those were relaxed by a learned potential and then loosely by DFT, which in a few left the potential's cell as it was.", "In our tests the cohesive energies of 22 transition metals missed by 0.4 eV per atom on average, and a compound carries its elements' errors in proportion.", "The states at the Fermi level are averaged over about 0.1 eV.", "The formation energy is relative to fcc Ca, fcc Pd (ferromagnetic in r²SCAN, unlike the real metal; the moments lower that metal by about 10 meV per Pd atom) and fcc Al."], "structure": {"cell": {"a": 7.139, "b": 4.269, "c": 7.985}, "sites": [["Ca", "4c", 0.03, 0.25, 0.1751], ["Pd", "4c", 0.283, 0.25, 0.8758], ["Al", "4c", 0.1359, 0.25, 0.5591]], "relaxed_in": "r²SCAN", "before_relaxation": {"source": "a calculated one from the Alexandria database", "space_group": "Pnma", "cell": {"a": 7.141, "b": 4.374, "c": 7.914}, "sites": [["Ca", "4c", 0.0257, 0.25, 0.1775], ["Pd", "4c", 0.2859, 0.25, 0.8801], ["Al", "4c", 0.1427, 0.25, 0.5616]]}}, "values": {"formation_energy_eV_per_atom": -0.751, "energy_above_hull_meV_per_atom": 0, "cohesive_energy_eV_per_atom": 4.01, "band_gap_eV": 0.0, "states_at_fermi_level_per_eV_per_atom": 0.42, "unenhanced_sommerfeld_coefficient_mJ_per_K2_per_mol_of_atoms": 0.99, "density_g_per_cm3": 4.74, "volume_Å3_per_atom": 20.28, "magnetic_order": "none", "dimensions_of_bonding": 3, "is_polar": false, "nearest_neighbours_Å": {"Pd–Al": 2.57, "Ca–Pd": 2.98}, "neighbours": {"Ca": "5 Pd (2 at 2.98, 1 at 3.00 and 2 at 3.12 Å), 6 Al at 3.16 to 3.38 Å and 2 Ca at 3.54 Å", "Pd": "4 Al (1 at 2.57, 2 at 2.65 and 1 at 2.74 Å) and 5 Ca (2 at 2.98, 1 at 3.00 and 2 at 3.12 Å)", "Al": "4 Pd (1 at 2.57, 2 at 2.65 and 1 at 2.74 Å), 2 Al at 3.04 Å and 6 Ca at 3.16 to 3.38 Å [distorted cuboctahedron]"}, "lowest_mixture_of_other_formulas": [{"formula": "Ca2Pd2Al3", "space_group": "C2/m", "share_of_atoms": 0.583, "formation_energy_eV_per_atom": -0.724, "structure_is_from": "Alexandria"}, {"formula": "Ca2Pd2Al", "space_group": "C2/c", "share_of_atoms": 0.417, "formation_energy_eV_per_atom": -0.787, "structure_is_from": "the Materials Project"}], "energy_above_that_mixture_meV_per_atom": -1}, "notes_on_the_results": {"notes": ["Another structure of this formula, one from the Materials Project in space group Pbcm, lies 5 meV per atom below the crystal, which counts as a tie, and its volume is about 3% larger.", "The relaxed crystal is itself among the listed phases, one built by analogy with a form of CaPtAl.", "No lower state came from starting with parallel spins."]}, "run_times": {"relaxation_and_ground_state": ["The learned potential PET-MAD, first guess at the structure, which DFT may not use (12 atoms): 12 s on 4 vCPUs (AMD EPYC).", "r²SCAN single point, 4 runs (12 atoms): from 11 s (144 k-points, light settings) to 22 s (144 k-points, spin-polarised, light settings) on 4 vCPUs (AMD EPYC), summing to 70 s.", "r²SCAN single point (12 atoms, 400 k-points): 13 s on 16 vCPUs (AMD EPYC).", "r²SCAN relaxation (12 atoms, 168 k-points, 5 steps): 11 s on 16 vCPUs (AMD EPYC).", "r²SCAN single point with band energies (12 atoms, 200 k-points, bands at 176 k-points): 11 s on 16 vCPUs (AMD EPYC).", "Together these used 15 vCPU-minutes."]}}